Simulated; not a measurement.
{"series": "one dangling bond's passivants (at H102, a dangling bond on Si, backed by two Si and one O) in a stack of HfO₂/SiO₂ on Si(001), by the passivant", "what_changes": "the passivant", "about": "These values are gathered from the members' own records, and the series may have further members that aren't given here. A pair of members is compared in the methods that have both. The methods disagree on it if two put it in opposite orders, each by more than any stated margin, and it's otherwise too close to tell if one is within that margin. Signs are counted likewise. A percentage is null where the mean size is within the margin. Agreement between methods doesn't show that they're right.", "quantities": [{"quantity": "the energy that passivation takes up, in eV, with atoms exchanged with their elements and the Fermi level at mid-gap in Si", "methods_and_checks": ["Plane-wave PAW DFT, with waves that fade out about a cutoff of 510 eV and end at 561, the one k-point (¼, ¼, ¼) and 0.01 eV of Gaussian smearing. The meta-GGA r²SCAN and the screened hybrid HSE06 each relaxed all the atoms, at a fixed lattice. The learned potential PET-MAD proposed the forms. Each defect is in its lowest held charge, and a group such as OH is whole unless a note says otherwise. A layer's band edges are calculated apart, in the same functional on a k-mesh, and lined up by the potential at its inner atoms. They are the bulk material's, and lack a thin layer's confinement, though a monolayer's are those of the lone sheet. A crystal's have r²SCAN's shift from spin–orbit coupling, which nothing else has, and a glass's lie in the tails of its bands. Against 10 measured activation energies of H₂'s reaction with dangling bonds and of the H's loss, with zero-point terms, HSE06 was 0.35 eV off on average (16% of their size). That missed our marks, but beat predicting no change between like cases. The others' mean misses were: HISS 0.36 eV (17%), r²SCAN 0.39 eV (18%). At the Si and Ge of a channel, its barriers counted from H₂ in the gas were on average 0.33 eV too low (21%), and its energies to free an H atom 0.48 eV too high (18%). Some of the measured barriers count from H₂ dissolved in the oxide, which could move that first error by 0.1 eV (6%) either way. Those are all in Si, SiGe, SiC or SiO₂, and no other material's, passivant's or step's energy was checked. r²SCAN's anharmonic X–H stretches were on average 2.6% from 12 measured ones, some of them on free surfaces. That failed our check, as it did no better between like cases than predicting no change. Against 10 measured levels of dangling bonds at Si and SiC under SiO₂, HSE06 was 0.58 eV off on average (28% of the gap). That failed our check, as it did no better between like cases than predicting no change. On Si its +1/0 levels were on average 0.31 eV too low (28%), and its 0/−1 levels 0.13 eV too high (12%). On SiC those of a C adatom over a second-layer C, which may not be the measured centre, were 2.01 eV too high (62%). Against 46 measured levels of main-group defects in bulk crystals, placed in the middle of such stacks' channels, HSE06 gave a value for 43, and was 0.13 eV off on average (7% of the gap). That missed our marks, but beat predicting no change between like cases. Against 24 measured levels of transition metals placed likewise, HSE06 was 0.18 eV off on average (13% of the gap). That passed our check. Against 9 measured levels in insulators, which are less surely assigned, HSE06 gave a value for 7, and was 0.54 eV off on average (8% of the insulator's calculated gap), mostly too low. That missed our marks, but beat predicting no change between like cases. Against 36 measured valence offsets at insulators, HSE06 was 0.73 eV off on average (36% of their size), mostly too low. That missed our marks, but beat predicting no change between like cases. HSE06's isotropic hyperfine couplings were a median of 22% from 9 measured ones. That missed our marks, but beat predicting no change between like cases. For HfO₂/SiO₂ on Si(001), the HSE06 barrier for holes from Si into amorphous SiO₂, as a mean over its interfaces, is 0.61 eV (14%) under the median of 4 laboratories' measurements. For HfO₂/SiO₂ on Si(001), the HSE06 barrier for holes from amorphous HfO₂ into amorphous SiO₂, as a mean over its interfaces, is 0.54 eV (53%) under the median of 2 laboratories' measurements. For HfO₂/SiO₂ on Si(001), the HSE06 barrier for electrons from the valence edge of Si into amorphous SiO₂, as a mean over its interfaces, is 0.63 eV (15%) under the median of 2 laboratories' measurements. "], "members": [{"member": "Al in place of the Si", "HSE06": -0.91, "HISS": -0.96, "r²SCAN": -0.86}, {"member": "As in place of the Si", "HSE06": -0.06, "HISS": -0.06, "r²SCAN": 0.0}, {"member": "B in place of the Si", "note": "With the passivant: In HSE06's charge +2 and +1 every held start rebonded, so that the defect left the site at which it was made, or spread into the glass. A level to a charge that stayed includes that rearrangement, which needn't be undone when the carrier returns.", "HSE06": -0.37, "HISS": -0.3, "r²SCAN": -0.28}, {"member": "Br", "note": "The stack was built round an H atom at this site, so a larger passivant may have less room than one that was there as the insulator grew.", "HSE06": -1.85, "HISS": -2.0, "r²SCAN": -2.02}, {"member": "CH₃", "note": "The stack was built round an H atom at this site, so a larger passivant may have less room than one that was there as the insulator grew.", "HSE06": -1.63, "HISS": -1.81, "r²SCAN": -1.66}, {"member": "Cl", "note": "The stack was built round an H atom at this site, so a larger passivant may have less room than one that was there as the insulator grew.", "HSE06": -2.51, "HISS": -2.67, "r²SCAN": -2.69}, {"member": "F", "note": "The stack was built round an H atom at this site, so a larger passivant may have less room than one that was there as the insulator grew.", "HSE06": -5.19, "HISS": -5.44, "r²SCAN": -5.28}, {"member": "H", "HSE06": -1.26, "HISS": -1.34, "r²SCAN": -1.22}, {"member": "NH₂", "note": "The stack was built round an H atom at this site, so a larger passivant may have less room than one that was there as the insulator grew.", "HSE06": -2.42, "HISS": -2.65, "r²SCAN": -2.49}, {"member": "O", "note": "At mid-gap HSE06 has the charge 0 when bare, and +1 with the passivant. The stack was built round an H atom at this site, so a larger passivant may have less room than one that was there as the insulator grew. In HSE06 the passivant isn't only a cap, as it also bonds to other atoms: in charge +1, Si81; in charge −1, Si217. Such a charge's energies aren't those of one bond. With the passivant: In HSE06's charge +1 every held start rebonded, so that the defect left the site at which it was made, or spread into the glass. A level to a charge that stayed includes that rearrangement, which needn't be undone when the carrier returns.", "HSE06": -3.83, "HISS": -4.06, "r²SCAN": -3.91}, {"member": "OH", "note": "The stack was built round an H atom at this site, so a larger passivant may have less room than one that was there as the insulator grew.", "HSE06": -4.43, "HISS": -4.7, "r²SCAN": -4.5}, {"member": "P in place of the Si", "HSE06": -0.37, "HISS": -0.36, "r²SCAN": -0.27}, {"member": "S", "note": "At mid-gap HSE06 has the charge 0 when bare, and −1 with the passivant. The stack was built round an H atom at this site, so a larger passivant may have less room than one that was there as the insulator grew. In HSE06 the passivant isn't only a cap, as it also bonds to other atoms: in charge +1, Si88 and Si96; in charge 0, Si92. Such a charge's energies aren't those of one bond. With the passivant: In r²SCAN charge +1 lies 1.10 eV lower, by its relaxation alone, once the defect has moved to a site nearby, which isn't counted here. With the passivant: In charge 0 the atoms ended in different forms in HSE06 and r²SCAN, so part of their difference is one of structure. With the passivant: In HSE06's charge 0 the defect's rebonding has left Si93 short of a bond, about 6 Å away and 0.5 Å into the Si from interface 1, the upper (001) face of Si under SiO₂. In charge 0 an unpaired electron is centred there. A carrier on such an atom counts as staying at the defect, but the place given and the model of the images don't follow it there. ", "HSE06": -0.72, "HISS": -0.76, "r²SCAN": -0.94}, {"member": "SH", "note": "The stack was built round an H atom at this site, so a larger passivant may have less room than one that was there as the insulator grew.", "HSE06": -1.44, "HISS": -1.61, "r²SCAN": -1.49}, {"member": "Sb in place of the Si", "HSE06": 0.23, "HISS": 0.23, "r²SCAN": 0.2}], "agreement": {"margin": 0.05, "all methods": {"on_each_member's_sign": {"agree": 14, "disagree": 0, "too_close_to_tell": 1}, "on_each_pair's_order": {"agree": 102, "disagree": 1, "too_close_to_tell": 2}}, "HISS against HSE06": {"on_each_member's_sign": {"agree": 15, "disagree": 0}, "on_each_pair's_order": {"agree": 103, "disagree": 0, "too_close_to_tell": 2}, "mean_difference": -0.115, "mean_absolute_difference_as_percent_of_the_mean_size": 6.9, "mean_absolute_difference_in_changes_between_members_as_percent_of_their_mean_size": 6.9}, "r²SCAN against HSE06": {"on_each_member's_sign": {"agree": 14, "disagree": 0, "too_close_to_tell": 1}, "on_each_pair's_order": {"agree": 103, "disagree": 1, "too_close_to_tell": 1}, "mean_difference": -0.0433, "mean_absolute_difference_as_percent_of_the_mean_size": 4.9, "mean_absolute_difference_in_changes_between_members_as_percent_of_their_mean_size": 6.2}}}, {"quantity": "the level 0/−1 with the passivant, in eV over the valence edge of Si", "methods_and_checks": ["Plane-wave PAW DFT, with waves that fade out about a cutoff of 510 eV and end at 561, the one k-point (¼, ¼, ¼) and 0.01 eV of Gaussian smearing. The meta-GGA r²SCAN and the screened hybrid HSE06 each relaxed all the atoms, at a fixed lattice. The learned potential PET-MAD proposed the forms. Each defect is in its lowest held charge, and a group such as OH is whole unless a note says otherwise. A layer's band edges are calculated apart, in the same functional on a k-mesh, and lined up by the potential at its inner atoms. They are the bulk material's, and lack a thin layer's confinement, though a monolayer's are those of the lone sheet. A crystal's have r²SCAN's shift from spin–orbit coupling, which nothing else has, and a glass's lie in the tails of its bands. Against 10 measured activation energies of H₂'s reaction with dangling bonds and of the H's loss, with zero-point terms, HSE06 was 0.35 eV off on average (16% of their size). That missed our marks, but beat predicting no change between like cases. The others' mean misses were: HISS 0.36 eV (17%), r²SCAN 0.39 eV (18%). At the Si and Ge of a channel, its barriers counted from H₂ in the gas were on average 0.33 eV too low (21%), and its energies to free an H atom 0.48 eV too high (18%). Some of the measured barriers count from H₂ dissolved in the oxide, which could move that first error by 0.1 eV (6%) either way. Those are all in Si, SiGe, SiC or SiO₂, and no other material's, passivant's or step's energy was checked. r²SCAN's anharmonic X–H stretches were on average 2.6% from 12 measured ones, some of them on free surfaces. That failed our check, as it did no better between like cases than predicting no change. Against 10 measured levels of dangling bonds at Si and SiC under SiO₂, HSE06 was 0.58 eV off on average (28% of the gap). That failed our check, as it did no better between like cases than predicting no change. On Si its +1/0 levels were on average 0.31 eV too low (28%), and its 0/−1 levels 0.13 eV too high (12%). On SiC those of a C adatom over a second-layer C, which may not be the measured centre, were 2.01 eV too high (62%). Against 46 measured levels of main-group defects in bulk crystals, placed in the middle of such stacks' channels, HSE06 gave a value for 43, and was 0.13 eV off on average (7% of the gap). That missed our marks, but beat predicting no change between like cases. Against 24 measured levels of transition metals placed likewise, HSE06 was 0.18 eV off on average (13% of the gap). That passed our check. Against 9 measured levels in insulators, which are less surely assigned, HSE06 gave a value for 7, and was 0.54 eV off on average (8% of the insulator's calculated gap), mostly too low. That missed our marks, but beat predicting no change between like cases. Against 36 measured valence offsets at insulators, HSE06 was 0.73 eV off on average (36% of their size), mostly too low. That missed our marks, but beat predicting no change between like cases. HSE06's isotropic hyperfine couplings were a median of 22% from 9 measured ones. That missed our marks, but beat predicting no change between like cases. For HfO₂/SiO₂ on Si(001), the HSE06 barrier for holes from Si into amorphous SiO₂, as a mean over its interfaces, is 0.61 eV (14%) under the median of 4 laboratories' measurements. For HfO₂/SiO₂ on Si(001), the HSE06 barrier for holes from amorphous HfO₂ into amorphous SiO₂, as a mean over its interfaces, is 0.54 eV (53%) under the median of 2 laboratories' measurements. For HfO₂/SiO₂ on Si(001), the HSE06 barrier for electrons from the valence edge of Si into amorphous SiO₂, as a mean over its interfaces, is 0.63 eV (15%) under the median of 2 laboratories' measurements. "], "members": [{"member": "As in place of the Si", "note": "In HSE06 these two charges are never the lowest together.", "HSE06": 1.51, "HISS": 1.9, "TASK": 0.87, "r²SCAN": 1.07}, {"member": "O", "note": "In HSE06 these two charges are never the lowest together. The stack was built round an H atom at this site, so a larger passivant may have less room than one that was there as the insulator grew. In HSE06 the passivant isn't only a cap, as it also bonds to other atoms: in charge +1, Si81; in charge −1, Si217. Such a charge's energies aren't those of one bond. With the passivant: In HSE06's charge +1 every held start rebonded, so that the defect left the site at which it was made, or spread into the glass. A level to a charge that stayed includes that rearrangement, which needn't be undone when the carrier returns.", "HSE06": -0.14, "HISS": -0.07, "TASK": -0.14, "r²SCAN": -0.2}, {"member": "S", "note": "The stack was built round an H atom at this site, so a larger passivant may have less room than one that was there as the insulator grew. In HSE06 the passivant isn't only a cap, as it also bonds to other atoms: in charge +1, Si88 and Si96; in charge 0, Si92. Such a charge's energies aren't those of one bond. With the passivant: In r²SCAN charge +1 lies 1.10 eV lower, by its relaxation alone, once the defect has moved to a site nearby, which isn't counted here. With the passivant: In charge 0 the atoms ended in different forms in HSE06 and r²SCAN, so part of their difference is one of structure. With the passivant: In HSE06's charge 0 the defect's rebonding has left Si93 short of a bond, about 6 Å away and 0.5 Å into the Si from interface 1, the upper (001) face of Si under SiO₂. In charge 0 an unpaired electron is centred there. A carrier on such an atom counts as staying at the defect, but the place given and the model of the images don't follow it there. ", "HSE06": 0.42, "HISS": 0.72, "TASK": 0.16, "r²SCAN": 0.22}], "agreement": {"margin": 0.05, "HISS against HSE06": {"on_each_member's_sign": {"agree": 3, "disagree": 0}, "on_each_pair's_order": {"agree": 3, "disagree": 0}, "mean_difference": 0.253, "mean_absolute_difference_as_percent_of_the_mean_size": 36.7, "mean_absolute_difference_in_changes_between_members_as_percent_of_their_mean_size": 19.4}, "TASK against HSE06": {"on_each_member's_sign": {"agree": 3, "disagree": 0}, "on_each_pair's_order": {"agree": 3, "disagree": 0}, "mean_difference": -0.3, "mean_absolute_difference_as_percent_of_the_mean_size": 43.5, "mean_absolute_difference_in_changes_between_members_as_percent_of_their_mean_size": 38.8}, "r²SCAN against HSE06": {"on_each_member's_sign": {"agree": 3, "disagree": 0}, "on_each_pair's_order": {"agree": 3, "disagree": 0}, "mean_difference": -0.233, "mean_absolute_difference_as_percent_of_the_mean_size": 33.8, "mean_absolute_difference_in_changes_between_members_as_percent_of_their_mean_size": 23.0}}}, {"quantity": "the level +1/0 with the passivant, in eV over the valence edge of Si", "methods_and_checks": ["Plane-wave PAW DFT, with waves that fade out about a cutoff of 510 eV and end at 561, the one k-point (¼, ¼, ¼) and 0.01 eV of Gaussian smearing. The meta-GGA r²SCAN and the screened hybrid HSE06 each relaxed all the atoms, at a fixed lattice. The learned potential PET-MAD proposed the forms. Each defect is in its lowest held charge, and a group such as OH is whole unless a note says otherwise. A layer's band edges are calculated apart, in the same functional on a k-mesh, and lined up by the potential at its inner atoms. They are the bulk material's, and lack a thin layer's confinement, though a monolayer's are those of the lone sheet. A crystal's have r²SCAN's shift from spin–orbit coupling, which nothing else has, and a glass's lie in the tails of its bands. Against 10 measured activation energies of H₂'s reaction with dangling bonds and of the H's loss, with zero-point terms, HSE06 was 0.35 eV off on average (16% of their size). That missed our marks, but beat predicting no change between like cases. The others' mean misses were: HISS 0.36 eV (17%), r²SCAN 0.39 eV (18%). At the Si and Ge of a channel, its barriers counted from H₂ in the gas were on average 0.33 eV too low (21%), and its energies to free an H atom 0.48 eV too high (18%). Some of the measured barriers count from H₂ dissolved in the oxide, which could move that first error by 0.1 eV (6%) either way. Those are all in Si, SiGe, SiC or SiO₂, and no other material's, passivant's or step's energy was checked. r²SCAN's anharmonic X–H stretches were on average 2.6% from 12 measured ones, some of them on free surfaces. That failed our check, as it did no better between like cases than predicting no change. Against 10 measured levels of dangling bonds at Si and SiC under SiO₂, HSE06 was 0.58 eV off on average (28% of the gap). That failed our check, as it did no better between like cases than predicting no change. On Si its +1/0 levels were on average 0.31 eV too low (28%), and its 0/−1 levels 0.13 eV too high (12%). On SiC those of a C adatom over a second-layer C, which may not be the measured centre, were 2.01 eV too high (62%). Against 46 measured levels of main-group defects in bulk crystals, placed in the middle of such stacks' channels, HSE06 gave a value for 43, and was 0.13 eV off on average (7% of the gap). That missed our marks, but beat predicting no change between like cases. Against 24 measured levels of transition metals placed likewise, HSE06 was 0.18 eV off on average (13% of the gap). That passed our check. Against 9 measured levels in insulators, which are less surely assigned, HSE06 gave a value for 7, and was 0.54 eV off on average (8% of the insulator's calculated gap), mostly too low. That missed our marks, but beat predicting no change between like cases. Against 36 measured valence offsets at insulators, HSE06 was 0.73 eV off on average (36% of their size), mostly too low. That missed our marks, but beat predicting no change between like cases. HSE06's isotropic hyperfine couplings were a median of 22% from 9 measured ones. That missed our marks, but beat predicting no change between like cases. For HfO₂/SiO₂ on Si(001), the HSE06 barrier for holes from Si into amorphous SiO₂, as a mean over its interfaces, is 0.61 eV (14%) under the median of 4 laboratories' measurements. For HfO₂/SiO₂ on Si(001), the HSE06 barrier for holes from amorphous HfO₂ into amorphous SiO₂, as a mean over its interfaces, is 0.54 eV (53%) under the median of 2 laboratories' measurements. For HfO₂/SiO₂ on Si(001), the HSE06 barrier for electrons from the valence edge of Si into amorphous SiO₂, as a mean over its interfaces, is 0.63 eV (15%) under the median of 2 laboratories' measurements. "], "members": [{"member": "B in place of the Si", "note": "In HSE06 these two charges are never the lowest together. With the passivant: In HSE06's charge +2 and +1 every held start rebonded, so that the defect left the site at which it was made, or spread into the glass. A level to a charge that stayed includes that rearrangement, which needn't be undone when the carrier returns.", "HSE06": -1.77, "HISS": -1.74, "TASK": -2.06, "r²SCAN": -1.91}, {"member": "O", "note": "In HSE06 these two charges are never the lowest together. The stack was built round an H atom at this site, so a larger passivant may have less room than one that was there as the insulator grew. In HSE06 the passivant isn't only a cap, as it also bonds to other atoms: in charge +1, Si81; in charge −1, Si217. Such a charge's energies aren't those of one bond. With the passivant: In HSE06's charge +1 every held start rebonded, so that the defect left the site at which it was made, or spread into the glass. A level to a charge that stayed includes that rearrangement, which needn't be undone when the carrier returns.", "HSE06": 1.92, "HISS": 2.29, "TASK": 1.4, "r²SCAN": 1.41}, {"member": "P in place of the Si", "HSE06": -0.35, "HISS": -0.24, "TASK": -0.33}, {"member": "S", "note": "The stack was built round an H atom at this site, so a larger passivant may have less room than one that was there as the insulator grew. In HSE06 the passivant isn't only a cap, as it also bonds to other atoms: in charge +1, Si88 and Si96; in charge 0, Si92. Such a charge's energies aren't those of one bond. With the passivant: In r²SCAN charge +1 lies 1.10 eV lower, by its relaxation alone, once the defect has moved to a site nearby, which isn't counted here. With the passivant: In charge 0 the atoms ended in different forms in HSE06 and r²SCAN, so part of their difference is one of structure. With the passivant: In HSE06's charge 0 the defect's rebonding has left Si93 short of a bond, about 6 Å away and 0.5 Å into the Si from interface 1, the upper (001) face of Si under SiO₂. In charge 0 an unpaired electron is centred there. A carrier on such an atom counts as staying at the defect, but the place given and the model of the images don't follow it there. ", "HSE06": -0.31, "HISS": -0.31, "TASK": -0.9, "r²SCAN": -0.75}], "agreement": {"margin": 0.05, "HISS against HSE06": {"on_each_member's_sign": {"agree": 4, "disagree": 0}, "on_each_pair's_order": {"agree": 5, "disagree": 0, "too_close_to_tell": 1}, "mean_difference": 0.128, "mean_absolute_difference_as_percent_of_the_mean_size": 11.7, "mean_absolute_difference_in_changes_between_members_as_percent_of_their_mean_size": 10.7}, "TASK against HSE06": {"on_each_member's_sign": {"agree": 4, "disagree": 0}, "on_each_pair's_order": {"agree": 5, "disagree": 0, "too_close_to_tell": 1}, "mean_difference": -0.345, "mean_absolute_difference_as_percent_of_the_mean_size": 32.6, "mean_absolute_difference_in_changes_between_members_as_percent_of_their_mean_size": 18.5}, "r²SCAN against HSE06": {"on_each_member's_sign": {"agree": 3, "disagree": 0}, "on_each_pair's_order": {"agree": 3, "disagree": 0}, "mean_difference": -0.363, "mean_absolute_difference_as_percent_of_the_mean_size": 27.2, "mean_absolute_difference_in_changes_between_members_as_percent_of_their_mean_size": 10.0}}}, {"quantity": "the binding energy against the free atoms or radicals, in eV, with the Fermi level at mid-gap in Si", "methods_and_checks": ["Plane-wave PAW DFT, with waves that fade out about a cutoff of 510 eV and end at 561, the one k-point (¼, ¼, ¼) and 0.01 eV of Gaussian smearing. The meta-GGA r²SCAN and the screened hybrid HSE06 each relaxed all the atoms, at a fixed lattice. The learned potential PET-MAD proposed the forms. Each defect is in its lowest held charge, and a group such as OH is whole unless a note says otherwise. A layer's band edges are calculated apart, in the same functional on a k-mesh, and lined up by the potential at its inner atoms. They are the bulk material's, and lack a thin layer's confinement, though a monolayer's are those of the lone sheet. A crystal's have r²SCAN's shift from spin–orbit coupling, which nothing else has, and a glass's lie in the tails of its bands. Against 10 measured activation energies of H₂'s reaction with dangling bonds and of the H's loss, with zero-point terms, HSE06 was 0.35 eV off on average (16% of their size). That missed our marks, but beat predicting no change between like cases. The others' mean misses were: HISS 0.36 eV (17%), r²SCAN 0.39 eV (18%). At the Si and Ge of a channel, its barriers counted from H₂ in the gas were on average 0.33 eV too low (21%), and its energies to free an H atom 0.48 eV too high (18%). Some of the measured barriers count from H₂ dissolved in the oxide, which could move that first error by 0.1 eV (6%) either way. Those are all in Si, SiGe, SiC or SiO₂, and no other material's, passivant's or step's energy was checked. r²SCAN's anharmonic X–H stretches were on average 2.6% from 12 measured ones, some of them on free surfaces. That failed our check, as it did no better between like cases than predicting no change. Against 10 measured levels of dangling bonds at Si and SiC under SiO₂, HSE06 was 0.58 eV off on average (28% of the gap). That failed our check, as it did no better between like cases than predicting no change. On Si its +1/0 levels were on average 0.31 eV too low (28%), and its 0/−1 levels 0.13 eV too high (12%). On SiC those of a C adatom over a second-layer C, which may not be the measured centre, were 2.01 eV too high (62%). Against 46 measured levels of main-group defects in bulk crystals, placed in the middle of such stacks' channels, HSE06 gave a value for 43, and was 0.13 eV off on average (7% of the gap). That missed our marks, but beat predicting no change between like cases. Against 24 measured levels of transition metals placed likewise, HSE06 was 0.18 eV off on average (13% of the gap). That passed our check. Against 9 measured levels in insulators, which are less surely assigned, HSE06 gave a value for 7, and was 0.54 eV off on average (8% of the insulator's calculated gap), mostly too low. That missed our marks, but beat predicting no change between like cases. Against 36 measured valence offsets at insulators, HSE06 was 0.73 eV off on average (36% of their size), mostly too low. That missed our marks, but beat predicting no change between like cases. HSE06's isotropic hyperfine couplings were a median of 22% from 9 measured ones. That missed our marks, but beat predicting no change between like cases. For HfO₂/SiO₂ on Si(001), the HSE06 barrier for holes from Si into amorphous SiO₂, as a mean over its interfaces, is 0.61 eV (14%) under the median of 4 laboratories' measurements. For HfO₂/SiO₂ on Si(001), the HSE06 barrier for holes from amorphous HfO₂ into amorphous SiO₂, as a mean over its interfaces, is 0.54 eV (53%) under the median of 2 laboratories' measurements. For HfO₂/SiO₂ on Si(001), the HSE06 barrier for electrons from the valence edge of Si into amorphous SiO₂, as a mean over its interfaces, is 0.63 eV (15%) under the median of 2 laboratories' measurements. "], "members": [{"member": "Br", "note": "The stack was built round an H atom at this site, so a larger passivant may have less room than one that was there as the insulator grew.", "HSE06": 2.99, "HISS": 3.06, "r²SCAN": 3.17}, {"member": "CH₃", "note": "The stack was built round an H atom at this site, so a larger passivant may have less room than one that was there as the insulator grew.", "HSE06": 2.74, "HISS": 2.8, "r²SCAN": 2.76}, {"member": "Cl", "note": "The stack was built round an H atom at this site, so a larger passivant may have less room than one that was there as the insulator grew.", "HSE06": 3.81, "HISS": 3.87, "r²SCAN": 3.98}, {"member": "F", "note": "The stack was built round an H atom at this site, so a larger passivant may have less room than one that was there as the insulator grew.", "HSE06": 5.97, "HISS": 6.09, "r²SCAN": 6.14}, {"member": "H", "HSE06": 3.52, "HISS": 3.6, "r²SCAN": 3.55}, {"member": "NH₂", "note": "The stack was built round an H atom at this site, so a larger passivant may have less room than one that was there as the insulator grew.", "HSE06": 3.9, "HISS": 4.0, "r²SCAN": 3.97}, {"member": "O", "note": "At mid-gap HSE06 has the charge 0 when bare, and +1 with the passivant. The stack was built round an H atom at this site, so a larger passivant may have less room than one that was there as the insulator grew. In HSE06 the passivant isn't only a cap, as it also bonds to other atoms: in charge +1, Si81; in charge −1, Si217. Such a charge's energies aren't those of one bond. With the passivant: In HSE06's charge +1 every held start rebonded, so that the defect left the site at which it was made, or spread into the glass. A level to a charge that stayed includes that rearrangement, which needn't be undone when the carrier returns.", "HSE06": 6.55, "HISS": 6.6, "r²SCAN": 6.74}, {"member": "OH", "note": "The stack was built round an H atom at this site, so a larger passivant may have less room than one that was there as the insulator grew.", "HSE06": 4.82, "HISS": 4.93, "r²SCAN": 4.95}, {"member": "S", "note": "At mid-gap HSE06 has the charge 0 when bare, and −1 with the passivant. The stack was built round an H atom at this site, so a larger passivant may have less room than one that was there as the insulator grew. In HSE06 the passivant isn't only a cap, as it also bonds to other atoms: in charge +1, Si88 and Si96; in charge 0, Si92. Such a charge's energies aren't those of one bond. With the passivant: In r²SCAN charge +1 lies 1.10 eV lower, by its relaxation alone, once the defect has moved to a site nearby, which isn't counted here. With the passivant: In charge 0 the atoms ended in different forms in HSE06 and r²SCAN, so part of their difference is one of structure. With the passivant: In HSE06's charge 0 the defect's rebonding has left Si93 short of a bond, about 6 Å away and 0.5 Å into the Si from interface 1, the upper (001) face of Si under SiO₂. In charge 0 an unpaired electron is centred there. A carrier on such an atom counts as staying at the defect, but the place given and the model of the images don't follow it there. ", "HSE06": 3.56, "HISS": 3.45, "r²SCAN": 3.88}, {"member": "SH", "note": "The stack was built round an H atom at this site, so a larger passivant may have less room than one that was there as the insulator grew.", "HSE06": 2.79, "HISS": 2.85, "r²SCAN": 2.93}], "agreement": {"margin": 0.05, "all methods": {"on_each_member's_sign": {"agree": 10, "disagree": 0}, "on_each_pair's_order": {"agree": 42, "disagree": 1, "too_close_to_tell": 2}}, "HISS against HSE06": {"on_each_member's_sign": {"agree": 10, "disagree": 0}, "on_each_pair's_order": {"agree": 43, "disagree": 0, "too_close_to_tell": 2}, "mean_difference": 0.06, "mean_absolute_difference_as_percent_of_the_mean_size": 2.0, "mean_absolute_difference_in_changes_between_members_as_percent_of_their_mean_size": 4.1}, "r²SCAN against HSE06": {"on_each_member's_sign": {"agree": 10, "disagree": 0}, "on_each_pair's_order": {"agree": 42, "disagree": 0, "too_close_to_tell": 3}, "mean_difference": 0.142, "mean_absolute_difference_as_percent_of_the_mean_size": 3.5, "mean_absolute_difference_in_changes_between_members_as_percent_of_their_mean_size": 6.7}}}]}